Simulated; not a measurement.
{"formula": "Ni2FeGa", "space_group": "I4/mmm", "property": "magnetic ground state among collinear orders", "method": {"name": "r²SCAN", "program": "dft", "known_error": "On metals of V to Ni other than oxides and halides in our tests, it told rightly whether a magnet has a net moment or is an antiferromagnet in 82 of 96, made strong magnets' net moments 14% too large on average, and gave moments to 13 of 22 that have no magnetic order. Its competing phases and elements may have used any of our builds. Put on one zero, their energies agreed within 0.13 meV per atom in nine of ten, but about one magnetic run in fifty ended in another state."}, "notes": ["The moments are spins alone, and a site's is that within a sphere whose radius is about 0.4 of its atom's shortest bond.", "Moments that are too large can reverse the polarisation's sign, as they do in iron.", "r²SCAN puts the magnetic metals Cr, Fe and Co too low in energy beside many of their compounds, so one that has been made can seem unstable, most of all where that element is among its competing phases.", "In our tests r²SCAN made most magnetic metals' net moments too large, a few by over half. A weak moment can be several times too large, and even a large one may not be real."], "caution": "Some of these results are doubtful; see the notes after them.", "values": {"magnetic_order": "ferromagnetic", "kind_of_order_is_decided_in_this_method": true, "net_moment_μB_per_formula_unit": 4.17, "magnetisation_T": 1.04, "site_moments_μB": {"Ni": 0.6, "Fe": 3.11}, "spin_polarisation_at_fermi_level_percent": -71, "list_of_orders": [{"order": "parallel spins", "energy_meV_per_magnetic_atom": 0}, {"order": "spins opposed in half of the Fe–Fe pairs at 3.79 Å, 1/4 at 4.21 Å and none at 6.49 Å", "energy_meV_per_magnetic_atom": 14.8}, {"order": "spins opposed in half of the Fe–Fe pairs at 3.79 Å, half at 4.21 Å and none at 6.49 Å", "energy_meV_per_magnetic_atom": 30}, {"order": "spins opposed in half of the Fe–Fe pairs at 3.79 Å, half at 4.21 Å and all at 6.49 Å", "energy_meV_per_magnetic_atom": 37}, {"order": "spins opposed in all of the Fe–Fe pairs at 3.79 Å, half at 4.21 Å and none at 6.49 Å", "energy_meV_per_magnetic_atom": 39}]}, "measured": ["Measured on Ni2FeGa (orthorhombic martensite): saturation moment per atom 0.792 μB (5 K)."], "structure": {"cell": {"a": 3.804, "c": 6.445}, "sites": [["Ni", "4d", 0, 0.5, 0.25], ["Fe", "2a", 0, 0, 0], ["Ga", "2b", 0, 0, 0.5]], "relaxed_in": "r²SCAN", "starting_structure": "a calculated one from the Alexandria database"}, "ground_state": {"method": "r²SCAN", "program": "dft", "energy_above_hull_meV_per_atom": 24}, "notes_on_the_results": {"notes": ["By their coarse meshes of k-points, the list's energies can be several meV off.", "The polarisation is averaged over about 0.1 eV, and is negative since it favours the minority spin.", "This is the lowest state found from 15 collinear starts. The list's distances and energies, per Ni or Fe atom, are from rougher runs with fewer k-points, on the structure relaxed from parallel spins. With the two compared states relaxed and with the full k-points, the best other state lies 11.2 meV per Ni or Fe atom higher. The best other state turns over less often than the simplest orders do, as with two layers up and two down, or unevenly, as with one spin in four. Against parallel spins, the lowest of the simplest lies at +37 meV per Ni or Fe atom in the rougher runs. The list leaves out further states, from +39 up."]}}